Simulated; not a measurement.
{"step": "MoH2Cp2* + H* → MoHCp2* + H2*", "abbreviations": {"Cp": "cyclopentadienyl, C5H5"}, "face": "tetragonal MoSi₂(110)", "about": "Part of a network of reactions for the thermal atomic layer deposition of MoSi2 on itself. The slab was cut from the crystal at rev-vdW-DF2's lattice (a = 3.215, c = 7.867 Å), and is 6.8 Å thick, with its lowest 50% of atoms held and Mo and Si outermost. In rev-vdW-DF2 its surface energy is 8% above that of the lowest face that was tried, (112), at chemical potentials midway between those of the film's equilibria with its two neighbouring solids. In rev-vdW-DF2's tests of this slab with Cl, CO and an adatom, a finer k-mesh than the energies' moved an energy of adsorption by up to 0.005 eV (0.2%), a wider cell (where the site was the same) by 0.007 eV (0.3%), and more held layers by 0.04 eV (2.1%), where the percentages are of those energies' mean size. The film is taken to be this form of the crystal, though it may grow in another, or be amorphous.", "method": "Plane-wave PAW DFT in our DFT code. rev-vdW-DF2 made the structures and vibrations, from starts that learned potentials proposed, and r²SCAN+rVV10, optB88-vdW and RPBE are single points on those structures. optB88-vdW is close kin to rev-vdW-DF2, so their agreement shows little, and RPBE has no dispersion, so it binds large fragments too weakly. A star marks what is adsorbed. Each fragment is alone in its cell on a clean face, where a film that grows is crowded and rough. Energies are electronic, with no zero-point energy unless they say so. The slab is Mo36Si72, with its lowest 54 atoms held, in a cell of 1.61 nm² by 25 Å, with a dipole correction. Its k-mesh is 2×2 shifted for structures and 3×3 shifted for energies, which are extrapolated from a Gaussian smearing of 0.2 eV. Each energy had a search for lower electronic states. rev-vdW-DF2's also tested for a magnet, and the other methods have spin only where it found one. Wavenumbers are with the slab held still, so by the reduced mass the stretch of a bond to one of its atoms is too low, by up to about half where that atom is much the lighter. Reactants and products are each at their lowest found, and apart, from runs that aren't among those timed here. For a metal complex that any cycle doses, a whole silane, H2, O2, O3 and N2O, that is only among the forms in which it lands from the gas. Atoms count as bonded within 1.22 times the sum of their covalent radii plus 0.1 Å, and hollows of different stacking aren't told apart.", "search": "The learned potential PET-MAD began 18 scans and 40 guesses with the bonds half made, and refined the lowest, which it also tried at 24 other places. Another learned potential climbed from 32 copies of the lowest tops. DFT tried 3 of the lowest paths, and a lower one may exist. Moves between sites and conformers are taken to be faster than the step. One calculator jumped between all these structures, which is the likely cause of any warning on its trajectory's energy.", "known_errors": ["Against 15 barriers of small molecules on Ru, Rh, Ir and NiAl, derived from measurements (three are those of functionals that match molecular beams, one of them RPBE), the mean absolute error was 0.41 eV (46% of the mean size) in rev-vdW-DF2, 0.50 (55%) in r²SCAN+rVV10, 0.35 (39%) in optB88-vdW and 0.16 (18%) in RPBE. On average rev-vdW-DF2 put the 7 from the gas 0.56 eV (77%) too low, the 5 splittings on the surface 0.29 eV (31%) too low and the 3 recombinations 0.28 eV (22%) too high. In rev-vdW-DF2, 29 differences between them of over 0.2 eV (0.87 on average) were 58% off, and 86% had the right sign. So rev-vdW-DF2 missed our pass mark (0.2 eV and 25%, with differences under 50% off and 85% right in sign). RPBE met it. Trends between faces are barely tested. No measured case had a halogen, a precursor or a large ligand, or was on Mo or a silicide.", "In all 26 whole reactions that were checked against tabulated enthalpies (of metal halides, carbonyls and RuO₄), all four methods put the way from the gaseous precursor to the film too far uphill, by a mean 1.6 to 1.9 eV a molecule (47% to 57% of the mean size). Their spread doesn't show this error, and how it's shared among the steps is unknown.", "A random 162 steps were searched again on PET-MAD alone, about three times as hard and from another seed. In rev-vdW-DF2 its top was over 0.1 eV lower (about 14% of a typical barrier) in 24, and that much higher in 11. Only 10 of the lower ones were converged saddles that lead to the products, and those were at most 0.5 eV lower.", "As a test of the program alone, VASP made r²SCAN+rVV10 single points on the same structures for 1099 steps of smaller fragments without spin. Its barriers differed from our DFT code's by a mean 0.004 eV (0.6% of their mean size), and by at most 0.03."], "outcome": "The top is a saddle that was converged on DFT's forces, with a negative curvature along its mode. DFT relaxations from its two sides gave the structures before and after it. Those could stop at 0.05 eV/Å, so either may be a shelf and no true minimum.", "top_above_the_reactants_eV": {"rev-vdW-DF2": 0.36, "r²SCAN+rVV10": 0.34, "optB88-vdW": 0.41, "RPBE": 0.33, "range": "0.08 eV, 22% of their mean size (0.07 eV without RPBE)"}, "reaction_energy_eV": {"rev-vdW-DF2": 0.19, "r²SCAN+rVV10": 0.13, "optB88-vdW": 0.22, "RPBE": 0.11, "range": "0.11 eV, 68% of their mean size (0.09 eV without RPBE)", "signs": "agree"}, "rates": {"about": "By transition-state theory, at kT/h over the highest in free energy of the top and the two sides, with no tunnelling, diffusion or count of equivalent paths. Where two fragments meet, a constant is per site, and is to be multiplied by both coverages. The adsorbate's atoms vibrate harmonically on a rigid slab, with imaginary modes and those under 50 cm⁻¹ raised to that, which understates the entropy of what is loosely bound.", "°C": [200, 300, 400], "forward": {"rev-vdW-DF2_zero_point_change_to_the_top_eV": 0.0, "rev-vdW-DF2_prefactor_over_the_top_at_300_°C_per_s": "1.4e+12", "log10_rate_constant_per_s": {"rev-vdW-DF2": [8.3, 9.0, 9.5], "r²SCAN+rVV10": [8.5, 9.2, 9.6], "optB88-vdW": [7.7, 8.5, 9.1], "RPBE": [8.6, 9.2, 9.7], "range": [0.9, 0.7, 0.6], "range_without_RPBE": [0.8, 0.7, 0.5]}}, "backward": {"rev-vdW-DF2_zero_point_change_to_the_top_eV": -0.06, "rev-vdW-DF2_prefactor_over_the_top_at_300_°C_per_s": "1.0e+12", "log10_rate_constant_per_s": {"rev-vdW-DF2": [10.9, 11.1, 11.2], "r²SCAN+rVV10": [10.5, 10.8, 11.0], "optB88-vdW": [10.7, 10.9, 11.1], "RPBE": [10.3, 10.6, 10.8], "range": [0.6, 0.5, 0.4], "range_without_RPBE": [0.4, 0.3, 0.2]}}}, "in_rev-vdW-DF2": {"apart": {"MoH2Cp2*": "Mo to 2 Mo and 2 Si; C to 1 Mo (×2); H to 1 Mo (×2)", "H*": "H to 1 Mo", "MoHCp2*": "Mo to 1 Mo and 2 Si; C to 1 Mo (×2); H to 1 Mo", "H2*": "H to 1 Mo (×2)"}, "along_the_path": {"before": {"eV_against_the_top_on_the_structures_mesh": -0.21, "parting_Mo1–H23_Å": 1.87, "forming_H23–H24_Å": 2.04, "bonded": "Mo to 2 Mo and 2 Si; C to 1 Mo (×2); H to 1 Mo (×2); H to 1 Mo and 1 Si"}, "top": {"eV_against_the_top_on_the_structures_mesh": 0.0, "parting_Mo1–H23_Å": 2.25, "forming_H23–H24_Å": 1.01, "bonded": "Mo to 2 Mo and 2 Si; C to 1 Mo (×2); H to 1 Mo (×3)"}, "after": {"eV_against_the_top_on_the_structures_mesh": 0.0, "parting_Mo1–H23_Å": 2.42, "forming_H23–H24_Å": 0.94, "bonded": "Mo to 2 Mo and 2 Si; C to 1 Mo (×2); H to 1 Mo (×3)"}}, "at_the_top": {"bonds_to_the_slab_Å": {"Mo1–Si(s)": [2.46, 2.56], "Mo1–Mo(s)": [2.9, 3.33], "C14–Mo(s)": [2.52], "C16–Mo(s)": [2.51], "H22–Mo(s)": [1.92], "H23–Mo(s)": [1.88], "H24–Mo(s)": [1.8]}, "own_bonds_Å": {"Mo1–C2": 2.31, "Mo1–C4": 2.37, "C2–C4": 1.43, "Mo1–C6": 2.38, "C4–C6": 1.42, "Mo1–C8": 2.35, "C6–C8": 1.43, "Mo1–C10": 2.3, "C2–C10": 1.44, "C8–C10": 1.43, "Mo1–C12": 2.32, "C12–C14": 1.5, "C14–C16": 1.41, "C16–C18": 1.46, "C12–C20": 1.47, "C18–C20": 1.36, "Mo1–H22": 1.82}, "bader_charge_e": -0.6, "bader_charges_e": {"Mo1": 0.91, "C2": -0.13, "C4": -0.11, "C6": -0.12, "C8": -0.13, "C10": -0.13, "C12": -0.24, "C14": -0.15, "C16": -0.15, "C18": -0.06, "C20": -0.05}, "work_function_eV": {"clean": 4.45, "with_it": 3.94}, "d_band_centre_of_the_bonded_atoms_when_clean_eV": -0.11, "largest_move_of_a_slab_atom_Å": 0.12, "wavenumbers_cm-1": "54i 71 79 83 86 120 136 151 190 199 253 258 266 328 339 351 381 543 559 570 574 606 630 713 737 747 774 776 790 798 808 813 814 816 862 882 890 894 968 974 985 989 1019 1026 1046 1051 1090 1103 1128 1180 1230 1251 1338 1339 1348 1359 1363 1401 1408 1490 1497 1745 2930 3009 3068 3090 3094 3112 3129 3134 3142 3149", "structure_Å": "Mo1 0.00 0.00 2.12; C2 -0.09 1.11 4.14; H3 0.82 1.49 4.60; C4 -0.68 -0.17 4.37; H5 -0.29 -0.95 5.02; C6 -1.85 -0.27 3.58; H7 -2.54 -1.11 3.54; C8 -2.01 0.96 2.87; H9 -2.89 1.23 2.28; C10 -0.91 1.82 3.20; H11 -0.77 2.84 2.86; C12 1.68 -1.40 2.90; H13 1.75 -0.75 3.79; C14 3.07 -1.53 2.35; H15 3.78 -0.72 2.46; C16 3.45 -2.90 2.39; H17 4.47 -3.24 2.49; C18 2.30 -3.65 2.90; H19 2.28 -4.73 3.02; C20 1.30 -2.79 3.22; H21 0.33 -3.08 3.63; H22 1.40 1.13 1.85; H23 -1.00 -2.00 1.85; H24 -1.34 -2.94 1.67; Si(s) 1.15 -1.02 0.07; Si(s) -1.24 0.34 0.02; Mo(s) 1.14 1.64 0.01; Mo(s) -1.15 -2.30 0.00; Mo(s) 3.40 -2.27 -0.04"}}, "notes": ["Whatever has over nine atoms other than H is in a wider cell than the rest. Each energy is taken against its own cell's clean slab."], "run_times": ["a search for a fragment's poses with the learned potential PET-MAD (131 atoms): 2,233 s on 16 vCPUs (AMD EPYC).", "a search for a step's saddles with the learned potential PET-MAD (132 atoms): 2,346 s on 16 vCPUs (AMD EPYC).", "rev-vdW-DF2 search for a saddle and its ends in our DFT code, with the learned potential PET-MAD choosing the steps (132 atoms): 2,070 s on 16 vCPUs (Intel Xeon).", "rev-vdW-DF2 relaxation of a slab in our DFT code (108 atoms): 53 s on 16 vCPUs (Intel Xeon).", "rev-vdW-DF2 single point on a slab in our DFT code, with a search for lower electronic states, 3 runs (108 to 132 atoms): 39 to 999 s each on 16 vCPUs (AMD EPYC, Intel Xeon).", "r²SCAN+rVV10 single point on a slab in our DFT code, with a search for lower electronic states, 2 runs (108 to 132 atoms): 323 to 594 s each on 16 vCPUs (AMD EPYC, Intel Xeon).", "optB88-vdW single point on a slab in our DFT code, with a search for lower electronic states, 2 runs (108 to 132 atoms): 76 to 147 s each on 16 vCPUs (AMD EPYC, Intel Xeon).", "RPBE single point on a slab in our DFT code, with a search for lower electronic states, 2 runs (108 to 132 atoms): 74 to 95 s each on 16 vCPUs (AMD EPYC, Intel Xeon).", "searches for saddles and their ends with a learned potential, and not DFT (132 atoms): 26 s on one shared H100.", "rev-vdW-DF2 force constants of an adsorbate by finite differences in our DFT code, 4 runs (132 atoms): 1,041 to 1,231 s each on 16 vCPUs (AMD EPYC, Intel Xeon)."]}